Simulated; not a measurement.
{"fragment": "CH3CO", "formula": "C2H3O", "face": "Mo(110)", "about": "Part of a network of reactions for the thermal atomic layer deposition of Mo on itself. The slab was cut from the crystal at rev-vdW-DF2's lattice (a = 3.149 Å), and is 6.7 Å thick, with its lowest 50% of atoms held. In rev-vdW-DF2's tests of this slab with Cl, CO and an adatom, a finer k-mesh than the energies' moved an energy of adsorption by up to 0.03 eV (1.5%), a wider cell (where the site was the same) by 0.02 eV (0.8%), and more held layers by 0.02 eV (0.9%), where the percentages are of those energies' mean size. ", "method": "Plane-wave PAW DFT. rev-vdW-DF2 made the structures and vibrations, from starts that learned potentials proposed, and r²SCAN+rVV10, optB88-vdW and RPBE are single points on those structures. optB88-vdW is close kin to rev-vdW-DF2, so their agreement shows little, and RPBE has no dispersion, so it binds large fragments too weakly. A star marks what is adsorbed. Each fragment is alone in its cell on a clean face, where a film that grows is crowded and rough. Energies are electronic, with no zero-point energy unless they say so. The slab is Mo64, with its lowest 32 atoms held, in a cell of 1.12 nm² by 22.5 Å, with a dipole correction. Its k-mesh is 2×2 shifted for structures and 3×3 for energies, which are extrapolated from a Gaussian smearing of 0.2 eV. Each energy had a search for lower electronic states. rev-vdW-DF2's also tested for a magnet, and the other methods have spin only where it found one. Free molecules and solids were relaxed in rev-vdW-DF2 too, in cells and meshes of their own, and each method has one cutoff for them and the slab. Atoms count as bonded within 1.22 times the sum of their covalent radii plus 0.1 Å, and hollows of different stacking aren't told apart. Wavenumbers are with the slab held still, so by the reduced mass the stretch of a bond to one of its atoms is too low, by up to about half where that atom is much the lighter.", "search": "The learned potential PET-MAD relaxed 112 starts, which were made by docking it at random sites. It then tried 64 changes to the lowest. Another learned potential relaxed 144 more starts. DFT relaxed 2 of the proposed structures.", "known_errors": ["Against 9 binding energies of H, O and small molecules on Ru, Rh and Ir, derived from measurements, the mean absolute error was 0.33 eV (29% of the mean size) in rev-vdW-DF2, 0.49 (43%) in r²SCAN+rVV10, 0.33 (29%) in optB88-vdW and 0.29 (25%) in RPBE. In rev-vdW-DF2, all of them were too strong. RPBE's error is mostly that of NH₃ and two alkanes, which it binds too weakly or not at all. In rev-vdW-DF2, 7 differences between them of over 0.2 eV (0.61 on average) were 25% off, and 100% had the right sign. So rev-vdW-DF2 missed our pass mark (0.2 eV and 25%, with differences under 50% off and 85% right in sign). Trends between faces are barely tested. No measured case had a halogen, a precursor or a large ligand, or was on Mo or a compound.", "A random 75 early fragments were searched again, about three times as hard and from another seed. In rev-vdW-DF2 that found a state over 0.1 eV lower (3% of a mean formation energy) in 6 of them, by at most 0.8 eV. The larger ones among them had had about 50 to 65 starts on PET-MAD, where later ones have 112."], "formation_energy_eV": {"reaction": "2 CH4(g) + H2O(g) → CH3CO* + 3.5 H2(g)", "rev-vdW-DF2": 0.56, "r²SCAN+rVV10": 0.68, "optB88-vdW": 0.51, "RPBE": 1.64, "range": "1.13 eV, 133% of their mean size (0.17 eV without RPBE)", "signs": "agree"}, "in_rev-vdW-DF2": {"bonded": "C to 3 Mo; O to 2 Mo", "bonds_to_the_slab_Å": {"C5–Mo(s)": [2.17, 2.33, 2.37], "O6–Mo(s)": [2.08, 2.15]}, "own_bonds_Å": {"C1–H2": 1.1, "C1–H3": 1.1, "C1–H4": 1.1, "C1–C5": 1.51, "C5–O6": 1.43}, "bader_charge_e": -1.12, "bader_charges_e": {"C1": 0.02, "H2": 0.01, "H3": 0.02, "H4": 0.03, "C5": -0.15, "O6": -1.05}, "work_function_eV": {"clean": 4.84, "with_it": 4.61}, "d_band_centre_of_the_bonded_atoms_when_clean_eV": -0.21, "largest_move_of_a_slab_atom_Å": 0.12, "wavenumbers_cm-1": "105 139 167 194 300 323 373 541 781 958 1012 1076 1338 1396 1414 2905 2964 2983", "poses_and_their_eV_above_it_on_the_structures_mesh": [["C to 3 Mo; O to 3 Mo", -0.01], ["C to 3 Mo; O to 2 Mo", 0.0]], "structure_Å": "C1 0.00 0.00 2.92; H2 0.69 -0.85 2.87; H3 0.52 0.85 3.39; H4 -0.84 -0.30 3.57; C5 -0.51 0.38 1.55; O6 -1.15 1.65 1.58; Mo(s) -1.70 -0.62 0.04; Mo(s) 0.22 2.08 0.08; Mo(s) 1.04 -0.48 0.04; Mo(s) -2.61 2.09 0.07"}, "run_times": ["a search for a fragment's poses with the learned potential PET-MAD (70 atoms): 268 s on 16 vCPUs (AMD EPYC).", "relaxations with a learned potential, and not DFT (70 atoms): 19 s on one shared H100.", "rev-vdW-DF2 relaxation of a slab, 3 runs (64 to 70 atoms): 29 to 137 s each on 16 vCPUs (AMD EPYC).", "rev-vdW-DF2 single point on a slab, with a search for lower electronic states, 4 runs (64 to 70 atoms): 19 to 310 s each on 16 vCPUs (AMD EPYC).", "r²SCAN+rVV10 single point on a slab, with a search for lower electronic states, 2 runs (64 to 70 atoms): 123 to 134 s each on 16 vCPUs (AMD EPYC).", "optB88-vdW single point on a slab, with a search for lower electronic states, 2 runs (64 to 70 atoms): 37 to 42 s each on 16 vCPUs (AMD EPYC).", "RPBE single point on a slab, with a search for lower electronic states, 2 runs (64 to 70 atoms): 29 to 32 s each on 16 vCPUs (AMD EPYC).", "rev-vdW-DF2 force constants of an adsorbate by finite differences in the DFT code (70 atoms): 580 s on 16 vCPUs (AMD EPYC)."]}